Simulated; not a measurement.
{"formula": "Sr8Bi4H2O", "space_group": "I4/mmm", "property": "orbital make-up of the electronic states", "method": {"name": "r²SCAN+rVV10, with Löwdin's projections of the states", "program": "our DFT code", "known_error": "In our tests on 61 crystals, our DFT code and VASP agreed within 0.05 eV on a centre and 1 point on a share nine times in ten, but another choice of orbitals often changes a share by 10 to 60% of itself, and typically moves a centre by 0.1 eV, or by 0.3 for an early metal's d and 0.7 for a metal's p."}, "notes": ["Our DFT code projects the states on free atoms' orbitals, made orthogonal by Löwdin's method, and our own script averages over energy, so counts and shares are approximate.", "A shell's centre is the mean energy of the middle 80% of its filled states, over all its element's atoms, and its marks are the means around their 10% and 90% points. Its count includes its share of the bonds, so a formally empty shell has one too.", "What a shell has below the lowest energy that is counted, as in the 2s bands of N, O and F, is left out, so its count can be short.", "Energies are from the valence-band top, and states are counted down to −12 eV, or −17 for Bi 6s. A shell may have gaps between its marks, so its centre is a mean and needn't be a level. Weight in a distant band can pull a mark far out, and the centre too.", "The shares of the highest filled and the lowest empty state are means over any states that are degenerate with them. Those within 0.3 eV can differ, since a flatter band nearby can outweigh that state.", "The rest of the states lies in shells that aren't named, such as most elements' outer s, or in no orbital, as between the atoms. Most metals' empty p shells aren't projected on, so their neighbours' counts and shares take in part of that weight.", "The empty d shell of Sr is projected on for the shares, and not for the counts.", "The d shell of Sr is wide enough to take in part of the neighbours' states, so its weight in the filled states can be too high.", "These states are calculated without spin–orbit coupling, which would split Bi 6p.", "The remaining notes are on the crystal's structure and ground state.", "Without spin–orbit coupling, the gap in r²SCAN+rVV10 of a compound of Pb, Bi or Po can be far wider than the real one, as it is in PbTe and Bi₂Te₃.", "With spin–orbit coupling a gap in r²SCAN+rVV10 is usually too narrow, so it needn't be nearer the real one than the gap without."], "structure": {"cell": {"a": 4.951, "c": 36.066}, "sites": [["Sr", "4c", 0, 0.5, 0], ["Sr", "4d", 0, 0.5, 0.25], ["Sr", "4e", 0, 0, 0.0827], ["Sr", "4e", 0, 0, 0.3396], ["Bi", "4e", 0, 0, 0.1788], ["Bi", "4e", 0, 0, 0.4326], ["O", "2a", 0, 0, 0], ["H", "4e", 0, 0, 0.2714]], "relaxed_in": "r²SCAN+rVV10", "starting_structure": "a calculated one, made by putting other elements into a structure from the Materials Project or the Crystallography Open Database and relaxing it with the learned potential PET-OMat"}, "values": {"filled_shells": {"Bi 6s": {"electrons_per_atom": 1.8, "centre_eV": -9.73, "lower_mark_eV": -9.9, "upper_mark_eV": -9.6}, "Bi 6p": {"electrons_per_atom": 4.9, "centre_eV": -1.16, "lower_mark_eV": -2.0, "upper_mark_eV": -0.5}, "O 2p": {"electrons_per_atom": 5.4, "centre_eV": -3.2, "lower_mark_eV": -3.7, "upper_mark_eV": -2.3}, "H 1s": {"electrons_per_atom": 1.7, "centre_eV": -3.87, "lower_mark_eV": -4.4, "upper_mark_eV": -1.8}}, "shares_within_0.3_eV_of_the_valence_band_top_percent": {"Bi 6p": 78, "Sr 4d": 15, "H 1s": 3, "O 2p": 1, "the rest": 4}, "shares_within_0.3_eV_of_the_conduction_band_bottom_percent": {"Sr 4d": 80, "Bi 6p": 8, "the rest": 11}, "shares_of_the_highest_filled_state_percent": {"Bi 6p": 86, "Sr 4d": 11, "O 2p": 1, "the rest": 3}, "shares_of_the_lowest_empty_state_percent": {"Sr 4d": 80, "Bi 6p": 8, "O 2p": 1, "the rest": 11}}, "ground_state": {"method": "r²SCAN+rVV10", "program": "our DFT code", "energy_above_hull_meV_per_atom": 3, "magnetic_order": "none"}, "run_times": {"this_property": ["Our DFT code, r²SCAN+rVV10 single point with density of states, 2 runs (15 atoms, 5×5×5 k-mesh, 12×12×12 k-mesh for the density of states): 1.8 min each on 16 vCPUs (Intel Xeon).", "Of these, the runs added for the analysis of the shells (methods run: r²SCAN+rVV10) used 29 vCPU-minutes.", "Of these, the runs added for the analysis of the band edges (methods run: r²SCAN+rVV10) used 29 vCPU-minutes.", "A calculation may also rest on runs that weren't added for it."]}}